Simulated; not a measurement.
{"formula": "YGaTe2", "space_group": "R-3m", "property": "relaxed structure and formation energy", "method": {"name": "r²SCAN+rVV10", "program": "dft"}, "notes": ["A learned potential took the relaxation's first steps, and DFT finished it. No distortion of lower symmetry was looked for, except any that an order of spins or orbitals brings, so the crystal may be unstable against one.", "The values with spin–orbit coupling rest on a further run, with no atom moved. All the others leave it out.", "The hull is built from a list of measured and predicted phases of these elements, in the same method. Most of those were relaxed by a learned potential and then loosely by DFT, which in a few left the potential's cell as it was.", "In our tests the cohesive energies of 22 transition metals missed by 0.4 eV per atom on average, and a compound carries its elements' errors in proportion.", "The formation energy is relative to hcp Y (ferromagnetic in r²SCAN+rVV10, unlike the real metal; the moments lower that metal by about 40 meV per Y atom), α-Ga and trigonal Te.", "Our list of phases has no other structure of this formula, so none was compared."], "caution": "Some of these results are doubtful; see the notes after them.", "structure": {"cell": {"a": 4.343, "c": 22.522}, "sites": [["Y", "3a", 0, 0, 0], ["Ga", "3b", 0, 0, 0.5], ["Te", "6c", 0, 0, 0.2534]], "relaxed_in": "r²SCAN+rVV10", "before_relaxation": {"source": "a calculated one from the Alexandria database", "space_group": "R-3m", "cell": {"a": 4.374, "c": 22.858}, "sites": [["Y", "3a", 0, 0, 0], ["Ga", "3b", 0, 0, 0.5], ["Te", "6c", 0, 0, 0.2543]]}}, "values": {"formation_energy_eV_per_atom": -1.065, "energy_above_hull_meV_per_atom": 92, "cohesive_energy_eV_per_atom": 4.16, "band_gap_eV": 0.0, "states_at_fermi_level_per_eV_per_atom": 0.014, "unenhanced_sommerfeld_coefficient_mJ_per_K2_per_mol_of_atoms": 0.03, "density_g_per_cm3": 5.6, "volume_Å3_per_atom": 30.66, "magnetic_order": "none", "formation_energy_with_spin_orbit_eV_per_atom": -1.056, "band_gap_with_spin_orbit_eV": 0.0, "states_at_fermi_level_with_spin_orbit_per_eV_per_atom": 0.017, "dimensions_of_bonding": 3, "is_polar": false, "nearest_neighbours_Å": {"Y–Te": 3.09, "Ga–Te": 3.18}, "neighbours": {"Y": "6 Te at 3.09 Å [YTe₆ octahedron]", "Ga": "6 Te at 3.18 Å [GaTe₆ octahedron, angles 86 to 94°]", "Te": "3 Y at 3.09 Å and 3 Ga at 3.18 Å"}, "lowest_mixture_of_other_formulas": [{"formula": "Y2Te3", "space_group": "Fddd", "share_of_atoms": 0.625, "formation_energy_eV_per_atom": -1.685, "structure_is_from": "the Materials Project"}, {"formula": "GaTe", "space_group": "C2/m", "share_of_atoms": 0.25, "formation_energy_eV_per_atom": -0.416, "structure_is_from": "the Materials Project"}, {"formula": "Ga", "share_of_atoms": 0.125}], "energy_above_that_mixture_meV_per_atom": 92}, "notes_on_the_results": {"notes": ["The states at the Fermi level are averaged over about 0.1 eV. The mesh of k-points doesn't resolve so few, so they and the Sommerfeld coefficient are only rough.", "Through its 6 Te, Y shares edges with 6 Y and 6 Ga, and corners with 6 Ga. Through its 6 Te, Ga shares edges with 6 Y and 6 Ga, and corners with 6 Y.", "The relaxed crystal is itself among the listed phases, one built by analogy with a form of TlYTe₂.", "No lower state came from starting with parallel spins.", "Any gap is under 0.05 eV, as the valence and conduction bands touch or nearly do.", "With spin–orbit coupling it has no gap, as the valence and conduction bands overlap by at least 0.08 eV. Without it there is none, as they overlap by at least 0.02 eV. The two overlaps come from different k-points, so a change in them needn't all be the coupling's.", "Its bands, in r²SCAN+rVV10, touch or overlap only slightly, and that functional can close a real gap."], "on_the_method": {"known_error": "On compounds with a large volume per atom in our tests, it missed measured formation enthalpies by 0.06 eV per atom and volumes by 1.7% on average. Its competing phases and elements may have used any of our builds. Put on one zero, their energies agreed within 0.13 meV per atom in nine of ten, but about one magnetic run in fifty ended in another state."}}, "run_times": {"relaxation_and_ground_state": ["The learned potential PET-MAD, first guess at the structure, which DFT may not use (4 atoms): 15 s on 4 vCPUs (Intel Xeon).", "r²SCAN+rVV10 single point, 4 runs (4 atoms): from 5 s (256 k-points, light settings) to 6 s (256 k-points, spin-polarised, light settings) on 4 vCPUs (AMD EPYC), summing to 23 s.", "r²SCAN+rVV10 relaxation, 2 runs (4 atoms): 10 s (196 k-points, 6 steps) and 12 s (392 k-points, 5 steps) on 4 vCPUs (AMD EPYC).", "r²SCAN+rVV10 relaxation (4 atoms, 2,025 k-points, 4 steps): 16 s on 16 vCPUs (AMD EPYC).", "r²SCAN+rVV10 single point with band energies, 2 runs (4 atoms, 392 k-points): 7 s (bands at 8 k-points) and 12 s (bands at 182 k-points) on 4 vCPUs (AMD EPYC).", "r²SCAN+rVV10 single point with band energies (4 atoms, 392 k-points, bands at 665 k-points): 4 s on 16 vCPUs (AMD EPYC).", "r²SCAN+rVV10 single point with density of states (4 atoms, 1,323 k-points): 7 s on 16 vCPUs (AMD EPYC).", "r²SCAN+rVV10+SOC single point with density of states (4 atoms, 1,323 k-points): 38 s on 16 vCPUs (AMD EPYC).", "r²SCAN+rVV10+SOC single point with band energies (4 atoms, 1,323 k-points, bands at 9 k-points): 8 s on 16 vCPUs (AMD EPYC).", "Together these used 25 vCPU-minutes."]}}